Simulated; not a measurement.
{"material": "amorphous SiO₂/largely crystalline HfO₂ with an oxide layer of 50% La and 50% Lu, at 10.9×10¹⁴ cations/cm²", "family": "thinner and thicker dipole layers between amorphous silica and largely crystalline hafnia", "design": {"dopant": "La", "codopant": "Lu", "share": 50, "cations": 12}, "added_cations_1e14_per_cm2": {"La": 5.44, "Lu": 5.44}, "method": "Learned potentials made this structure. NEP89 quenched the two films, and PET-MAD relaxed them, and then, with every mass set to 25 u, melted the middle of the stack at 5000 K, held it at 3200 K for 4.5 ps, cooled it to 1400 K in 9 ps and then to 100 K, and relaxed it. r²SCAN at 500 eV (PAW, Γ point, dipole correction) then relaxed it for up to 12 steps, towards 0.12 eV/Å. Atoms tagged 0 stayed where the potentials put them, and those tagged 2 moved as one body. The undoped stacks' and crystalline oxides' values were calculated beforehand in the DFT code, with the same PAW files. A threshold shift is the vacuum step of a blank, which is the same stack with a layer of HfO₂, less this stack's. The blank's layer has as many cations as this one. What HSE06 adds to the blank is taken from a blank with eight. No cell was tested for whether bonds still join the silica to the hafnia.", "check_against_measurements": "At this dose the method failed its check. With La, Al and Y, mean shifts from the blank were 0.37 V off, where predicting no shift gives 0.29, though the three came out in the measured order. From the stack with no layer, which wasn't the check's zero, they were 0.20 V off. The measured values were interpolated or scaled from other doses, and the other elements and quantities are unchecked at this one. Measured with La alone, in other stacks: −55 mV for each 10¹⁴/cm² (Suarez-Segovia et al., IEEE Electron Device Letters), and −0.35 V from a cap of unknown dose (Sato et al., VLSI Symposium 2008). No measured shift was compared for Lu.", "limits": "There is no silicon channel, gate metal or fixed charge, and the layer was put at the interface by hand. The potentials have no explicit long-range electrostatics. PET-MAD's energies favour large dipoles more than r²SCAN's do, so it probably exaggerates differences between layers. The slab's free faces can set its gap. The melt's height is fixed by an assumed volume for each oxide, which the added thickness mostly repeats.", "note": "This is one small glass. Its step scatters from glass to glass by 0.6 to 1.2 V, depending on the layer, so only the mean of many is a prediction. A state's shares are as the DFT code divides it among the atoms, and another division would give other shares.", "zero_of_the_shifts": "The blank only adds HfO₂ to HfO₂, which should shift nothing, yet its vacuum step lies 0.41 ± 0.05 V from that of the stack with no layer, for an unknown cause. So the zero of these shifts is unsure by about that much, and those from the blank were mostly more negative than the measured ones.", "threshold_shift_of_all_cells_V": {"mean": -0.626, "standard_error": 0.07, "cells": 127, "mean_from_the_stack_with_no_layer": -0.213}, "r2SCAN": {"vacuum_step_hafnia_less_silica_eV": -1.391, "slab_gap_eV": 4.099, "highest_filled_state_shares": {"O": 0.87, "Si": 0.0, "Hf": 0.01, "La": 0.02, "Lu": 0.1}, "lowest_empty_state_shares": {"O": 0.4, "Si": 0.0, "Hf": 0.59, "La": 0.0, "Lu": 0.0}, "threshold_shift_V": -1.4, "largest_force_left_eV_per_angstrom": 0.068, "dopants": {"La": {"effective_coordination_number": 5.24, "oxygen_bond_angstrom": 2.452, "share_of_its_oxygens_on_Si": 0.38, "share_of_its_oxygens_on_Hf": 0.5}, "Lu": {"effective_coordination_number": 5.21, "oxygen_bond_angstrom": 2.198, "share_of_its_oxygens_on_Si": 0.54, "share_of_its_oxygens_on_Hf": 0.38}}, "Si_O_Si_bridges": 40, "oxygens_on_one_Si": 16, "O_O_bonds": 0}, "structure_from_the_learned_potentials": {"cell_angstrom": [10.5, 10.5, 31.0], "elements": "O O O O O O Si O O O O Si O Si O O O O O O Si Si O O O Si O O Si Si O O Si O O O Si Si O O O Si O Si O Si O O O O O Si Si Si O O Si Si O Si O Si O Si O O O Si O O O Si O Hf Hf O O Hf O Hf Hf O O Hf O O Hf O O O O O Hf Hf Hf O O O O O O Hf O Hf O O O Hf O Hf O Hf Hf Hf O O Hf O O O O O O Hf O O O O O O O O Hf O O O Hf Hf O O Hf Hf O O O La La Lu La La O Lu Lu O O O Lu La O Lu La O O O O Lu O O O O O O O O", "tags": "011100101001001010101011100101000010110010110100011001110010010011011101122211221122222221111111222122221222111221111121211112221121122121222111111111111111111111111111111111", "positions_angstrom": [[5.513, 0.102, 5.654], [9.722, 0.533, 9.873], [9.868, 6.631, 12.182], [5.938, 7.237, 10.631], [1.048, 9.253, 6.417], [4.401, 6.578, 8.542], [4.398, 3.384, 9.819], [0.268, 1.223, 5.612], [2.381, 1.207, 13.436], [9.171, 1.807, 7.599], [7.974, 6.078, 5.484], [7.726, 1.704, 15.83], [6.774, 4.021, 6.463], [9.333, 6.546, 8.226], [9.925, 2.104, 17.894], [2.059, 8.61, 8.731], [1.539, 10.102, 10.818], [5.366, 3.629, 8.544], [9.305, 6.59, 9.823], [2.837, 3.448, 9.104], [5.0, 7.772, 9.481], [8.251, 4.642, 6.263], [4.676, 4.536, 10.936], [9.325, 7.592, 14.739], [7.258, 2.028, 12.008], [6.03, 10.327, 8.668], [4.247, 4.987, 6.5], [6.495, 0.165, 10.158], [10.263, 1.562, 8.751], [2.302, 8.755, 10.344], [8.074, 7.434, 7.671], [4.642, 2.486, 6.245], [9.298, 1.867, 5.979], [9.106, 3.44, 5.541], [5.108, 5.628, 16.279], [2.879, 0.58, 6.153], [6.054, 1.194, 11.357], [10.036, 5.611, 10.923], [4.71, 0.629, 8.127], [7.489, 8.835, 5.558], [0.627, 3.221, 13.796], [4.408, 0.924, 6.537], [1.912, 7.59, 11.435], [1.39, 2.235, 12.777], [7.22, 0.104, 7.614], [4.583, 4.785, 12.572], [5.75, 8.758, 8.431], [9.016, 5.047, 7.652], [2.831, 7.26, 6.597], [2.05, 3.009, 11.498], [6.19, 1.291, 15.391], [1.318, 0.357, 6.533], [1.547, 7.996, 7.323], [1.555, 3.62, 10.093], [4.611, 3.462, 13.483], [0.986, 5.13, 10.414], [7.268, 7.373, 6.238], [4.265, 6.544, 6.92], [5.392, 0.206, 12.53], [5.257, 3.793, 6.932], [1.049, 0.831, 8.07], [2.377, 6.95, 12.882], [5.643, 7.14, 6.278], [7.098, 10.354, 6.002], [4.823, 2.037, 10.636], [3.945, 8.713, 10.391], [0.276, 7.023, 7.606], [0.01, 0.076, 11.222], [3.142, 5.539, 12.711], [0.264, 2.923, 9.44], [8.124, 0.929, 5.34], [9.995, 6.438, 13.825], [9.141, 5.061, 21.951], [0.384, 1.922, 25.229], [0.385, 7.177, 25.227], [5.638, 3.075, 25.65], [2.048, 10.006, 21.971], [5.485, 3.141, 20.645], [9.139, 8.327, 25.652], [9.136, 9.762, 24.123], [1.524, 8.514, 19.666], [9.179, 10.288, 22.01], [2.13, 8.325, 25.653], [7.384, 7.178, 25.232], [7.384, 0.673, 23.642], [3.884, 0.673, 23.64], [2.135, 4.511, 24.13], [5.635, 8.326, 25.659], [9.135, 5.884, 25.6], [5.325, 7.131, 21.286], [3.751, 2.038, 20.888], [5.707, 4.622, 21.985], [3.804, 5.994, 21.504], [0.399, 0.648, 21.554], [7.452, 10.293, 21.045], [7.652, 5.814, 19.783], [7.388, 3.399, 23.836], [3.885, 5.924, 23.645], [0.388, 5.916, 23.647], [1.51, 5.157, 16.645], [0.386, 3.39, 23.838], [3.884, 7.175, 25.231], [5.632, 0.635, 25.597], [2.134, 9.76, 24.122], [2.065, 4.661, 21.978], [0.385, 8.64, 23.829], [2.138, 5.882, 25.602], [5.636, 4.515, 24.126], [3.848, 4.58, 20.046], [3.848, 0.113, 21.306], [2.237, 7.373, 18.225], [5.634, 9.763, 24.128], [9.139, 4.513, 24.129], [7.158, 6.39, 21.553], [2.249, 7.222, 21.136], [7.77, 8.197, 21.041], [9.909, 0.074, 17.937], [0.676, 2.434, 20.952], [2.133, 3.072, 25.658], [5.111, 0.969, 17.988], [3.885, 3.398, 23.841], [2.53, 2.483, 18.336], [8.19, 10.079, 19.202], [3.222, 0.448, 17.587], [3.167, 9.903, 19.54], [9.134, 0.632, 25.596], [3.886, 8.646, 23.843], [0.384, 0.666, 23.644], [10.337, 8.419, 17.973], [8.241, 0.274, 16.552], [7.384, 5.925, 23.648], [0.735, 4.844, 19.536], [0.532, 6.199, 17.952], [9.135, 3.074, 25.655], [5.633, 5.884, 25.6], [0.434, 10.283, 19.755], [7.385, 1.929, 25.225], [0.406, 5.81, 21.47], [7.384, 8.647, 23.841], [2.134, 0.63, 25.594], [3.884, 1.925, 25.226], [2.173, 3.391, 20.018], [5.582, 9.902, 21.881], [10.407, 7.245, 20.165], [8.748, 1.775, 14.593], [5.092, 3.242, 16.973], [3.429, 7.09, 16.104], [8.424, 7.752, 18.992], [8.454, 9.629, 13.931], [1.094, 2.714, 16.218], [3.978, 9.326, 16.679], [4.361, 1.499, 14.031], [5.374, 8.519, 12.846], [1.144, 6.614, 13.929], [7.416, 8.09, 12.632], [6.857, 1.739, 20.852], [8.975, 3.078, 12.932], [7.296, 6.447, 15.8], [8.938, 4.488, 11.259], [6.118, 9.809, 16.799], [8.511, 3.801, 18.828], [9.763, 9.542, 12.13], [5.806, 5.795, 12.998], [1.19, 0.32, 16.983], [0.058, 1.504, 12.085], [7.417, 6.305, 11.696], [7.555, 3.1, 16.642], [6.214, 8.741, 14.861], [6.196, 3.64, 18.933], [3.423, 7.907, 13.674], [7.014, 7.981, 17.428], [3.397, 1.823, 15.976], [9.064, 5.114, 14.083], [9.115, 5.815, 17.563]]}, "structure_after_r2SCAN": {"cell_angstrom": [10.5, 10.5, 31.0], "elements": "O O O O O O Si O O O O Si O Si O O O O O O Si Si O O O Si O O Si Si O O Si O O O Si Si O O O Si O Si O Si O O O O O Si Si Si O O Si Si O Si O Si O Si O O O Si O O O Si O Hf Hf O O Hf O Hf Hf O O Hf O O Hf O O O O O Hf Hf Hf O O O O O O Hf O Hf O O O Hf O Hf O Hf Hf Hf O O Hf O O O O O O Hf O O O O O O O O Hf O O O Hf Hf O O Hf Hf O O O La La Lu La La O Lu Lu O O O Lu La O Lu La O O O O Lu O O O O O O O O", "tags": "011100101001001010101011100101000010110010110100011001110010010011011101122211221122222221111111222122221222111221111121211112221121122121222111111111111111111111111111111111", "positions_angstrom": [[5.513, 0.102, 5.654], [9.64, 0.487, 9.782], [9.862, 6.628, 12.212], [5.903, 7.31, 10.715], [1.048, 9.253, 6.417], [4.401, 6.578, 8.542], [4.377, 3.357, 9.789], [0.268, 1.223, 5.612], [2.216, 0.863, 13.188], [9.171, 1.807, 7.599], [7.974, 6.078, 5.484], [7.37, 1.856, 15.685], [6.774, 4.021, 6.463], [9.333, 6.546, 8.226], [9.41, 2.276, 17.829], [2.059, 8.61, 8.731], [1.321, 9.936, 10.844], [5.366, 3.629, 8.544], [9.348, 6.627, 9.819], [2.837, 3.448, 9.104], [4.978, 7.789, 9.495], [8.251, 4.642, 6.263], [4.662, 4.472, 10.932], [9.433, 7.522, 14.807], [7.186, 2.139, 11.871], [6.03, 10.327, 8.668], [4.247, 4.987, 6.5], [6.495, 0.158, 10.155], [10.263, 1.562, 8.751], [2.246, 8.713, 10.34], [8.074, 7.434, 7.671], [4.642, 2.486, 6.245], [9.298, 1.867, 5.979], [9.106, 3.44, 5.541], [4.679, 5.743, 15.987], [2.879, 0.58, 6.153], [6.009, 1.233, 11.3], [10.027, 5.636, 10.933], [4.71, 0.629, 8.127], [7.489, 8.835, 5.558], [0.596, 3.026, 13.729], [4.408, 0.924, 6.537], [1.917, 7.472, 11.358], [1.3, 2.033, 12.678], [7.22, 0.104, 7.614], [4.54, 4.582, 12.578], [5.75, 8.758, 8.431], [9.016, 5.047, 7.652], [2.831, 7.26, 6.597], [1.986, 2.885, 11.465], [5.822, 1.452, 15.335], [1.318, 0.357, 6.533], [1.547, 7.996, 7.323], [1.543, 3.593, 10.094], [4.336, 3.244, 13.43], [0.973, 5.091, 10.461], [7.268, 7.373, 6.238], [4.265, 6.544, 6.92], [5.356, 0.258, 12.457], [5.257, 3.793, 6.932], [1.049, 0.831, 8.07], [2.418, 6.894, 12.807], [5.643, 7.14, 6.278], [7.098, 10.354, 6.002], [4.747, 1.985, 10.56], [3.902, 8.735, 10.393], [0.276, 7.023, 7.606], [-0.204, -0.025, 11.172], [3.197, 5.498, 12.702], [0.242, 2.921, 9.434], [8.124, 0.929, 5.34], [10.038, 6.368, 13.852], [8.515, 5.27, 21.756], [-0.272, 2.187, 25.023], [-0.271, 7.442, 25.022], [4.981, 3.34, 25.445], [1.415, 10.266, 21.781], [4.891, 3.388, 20.378], [8.482, 8.591, 25.446], [8.479, 10.027, 23.918], [0.972, 8.707, 19.541], [8.501, 10.572, 21.79], [1.473, 8.589, 25.448], [6.728, 7.443, 25.026], [6.728, 0.937, 23.437], [3.228, 0.937, 23.435], [1.479, 4.776, 23.925], [4.979, 8.591, 25.454], [8.479, 6.149, 25.395], [4.678, 7.366, 21.057], [3.162, 2.294, 20.677], [5.054, 4.85, 21.773], [3.186, 6.201, 21.301], [-0.246, 0.885, 21.363], [6.804, 10.522, 20.781], [7.047, 6.023, 19.617], [6.732, 3.664, 23.63], [3.228, 6.189, 23.44], [-0.268, 6.18, 23.442], [0.998, 5.394, 16.496], [-0.27, 3.654, 23.632], [3.228, 7.44, 25.026], [4.976, 0.899, 25.392], [1.477, 10.024, 23.916], [1.434, 4.879, 21.774], [-0.272, 8.904, 23.623], [1.481, 6.147, 25.396], [4.98, 4.78, 23.92], [3.222, 4.83, 19.821], [3.213, 0.388, 21.119], [1.661, 7.608, 18.072], [4.978, 10.028, 23.922], [8.482, 4.778, 23.924], [6.51, 6.636, 21.349], [1.618, 7.444, 21.008], [7.15, 8.43, 20.859], [9.422, 0.251, 17.788], [0.088, 2.639, 20.725], [1.476, 3.336, 25.453], [4.601, 1.123, 17.883], [3.229, 3.662, 23.636], [2.008, 2.684, 18.13], [7.479, 10.234, 18.926], [2.755, 0.589, 17.375], [2.562, 10.121, 19.371], [8.477, 0.897, 25.39], [3.229, 8.911, 23.637], [-0.272, 0.93, 23.438], [9.709, 8.615, 17.724], [7.85, 0.403, 16.381], [6.727, 6.19, 23.442], [0.123, 5.045, 19.308], [-0.069, 6.46, 17.72], [8.479, 3.339, 25.45], [4.977, 6.149, 25.394], [-0.211, 10.412, 19.631], [6.729, 2.193, 25.019], [-0.228, 6.002, 21.238], [6.728, 8.911, 23.635], [1.477, 0.894, 25.388], [3.228, 2.189, 25.021], [1.582, 3.607, 19.782], [4.948, 10.172, 21.664], [9.814, 7.43, 19.917], [8.484, 1.91, 14.53], [4.661, 3.377, 16.648], [2.973, 7.198, 16.028], [7.818, 7.93, 18.794], [8.404, 9.503, 14.076], [0.594, 2.936, 16.129], [3.563, 9.502, 16.459], [4.089, 1.281, 13.985], [5.32, 8.619, 12.744], [1.206, 6.585, 13.887], [7.254, 7.689, 13.081], [6.291, 2.013, 20.611], [8.936, 3.044, 12.822], [6.874, 6.518, 15.515], [8.886, 4.532, 11.213], [5.733, 9.985, 16.728], [7.961, 3.983, 18.676], [9.389, 9.536, 12.052], [5.902, 5.337, 13.053], [0.68, 0.478, 16.848], [-0.094, 1.415, 12.002], [7.323, 6.151, 11.735], [7.164, 3.262, 16.476], [6.007, 9.14, 14.71], [5.598, 3.892, 18.676], [3.429, 7.923, 13.547], [6.466, 8.036, 17.175], [2.934, 1.912, 15.782], [9.188, 5.0, 14.065], [8.534, 5.96, 17.381]]}, "run_times": ["melt and quench of 2 cells with the learned potential PET-MAD, 64 runs (174 atoms): 2,757 to 5,370 s each on 4 vCPUs (AMD EPYC, Intel Xeon).", "r²SCAN relaxation, 128 runs (174 atoms): 119 to 1,285 s each on 16 vCPUs (AMD EPYC, Intel Xeon).", "HSE06 single point, 3 runs (174 atoms): 583 to 1,109 s each on 16 vCPUs (AMD EPYC, Intel Xeon)."]}